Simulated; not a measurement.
{"material": "amorphous Lu₀.₅Sr₀.₅O₀.₉₁N₀.₂₃ on 4H-SiC", "family": "amorphous insulators on GaN and silicon carbide", "design": {"channel": "4H-SiC", "host": "Lu", "guest": "Sr", "share": 0.5, "nitrogen": 0.2}, "what": "one cell of amorphous Lu₀.₅Sr₀.₅O₀.₉₁N₀.₂₃", "formula": "Lu23Sr23N11O41", "method": "Quenched from the melt with the learned potential PET-MAD, which also gave the vibrations, and relaxed with its cell in r²SCAN (our DFT code). The gap with vibrations is from one snapshot, so its difference from the gap at rest is noisy. A gap is at Γ. It passes over one filled level for every 20 anions, and up to as many empty ones that are spread over fewer than ten atoms. The optical permittivity is from r²SCAN in VASP.", "check_against_measurements": {"summary": "Barriers for holes were compared with 18 photoemission values from three groups, mostly of simple oxides on GaN. A change of insulator within one group's values was 0.63 eV off, against 1.03 eV for predicting no change, but among the metal oxides alone it was hardly better than predicting no change. Barriers for electrons failed the same check (1.6 eV off, no better than no change), and oxynitrides, the interface's own dipole and the other properties are unchecked.", "properties": {"barrier for holes": {"bar": "missed, with an error in a change of 0.63 eV, where 0.5 was allowed and predicting no change gives 1.03", "least_change_taken_as_resolved": "0.65 eV"}}, "failed": {"barrier for electrons": "an error in a change of 1.63 eV, against a bar of 0.50 and 1.60 for predicting no change"}}, "known_limit": "Against 12 measured cases on GaN and SiC, ten of this method's conduction edges were within about 0.8 eV, as often high as low. MgO's was about 3 eV too low, and that of an oxide of Al and Ti 1.5 eV too high. So a change in the barrier for electrons between insulators was no better than predicting none.", "caveats": ["By our own rule, a cell is partly crystallised if its cations' strongest Bragg peak is over half a perfect crystal's. Glassy ones have 0.15 to 0.4 of it, and some lie between.", "The hybrid's gaps of these glasses can miss those of real films by about 2 eV either way. Silica's is 9.9 eV against a measured 8.9 (Afanas'ev and Stesmans, 2000), and MgO's barriers on GaN are 2.3 eV for holes and 0.1 for electrons, against a measured 1.2 and 2.8 (Supardan and colleagues, 2019)."], "quench_ps": 13.8, "partly_crystallised": true, "density_g_cm3": 6.447, "optical_permittivity_zz": 3.881, "gap_ev": {"r2scan": 1.438, "hse06": 2.177, "dielectric_dependent_pbe0": 2.943, "dielectric_dependent_pbe0_with_vibrations": 2.91}, "cations": {"Lu": {"anions_around": 5.174, "median_bond_angstrom": 2.207}, "Sr": {"anions_around": 5.391, "median_bond_angstrom": 2.553}}, "largest_force_left_ev_angstrom": 0.049, "structure_from_learned_potential": {"lattice_angstrom": [[12.133, 0.0, 0.0], [0.0, 12.133, 0.0], [0.0, 0.0, 12.133]], "sites_fractional": [["Lu", 0.8346, 0.9198, 0.6307], ["Lu", 0.3492, 0.9182, 0.7071], ["Lu", 0.107, 0.256, 0.4694], ["Sr", 0.098, 0.7835, 0.7252], ["Sr", 0.1145, 0.423, 0.1815], ["O", 0.8652, 0.1048, 0.7101], ["O", 0.9446, 0.777, 0.1576], ["Lu", 0.8223, 0.1493, 0.8789], ["O", 0.1876, 0.4235, 0.996], ["O", 0.916, 0.4495, 0.1723], ["N", 0.7028, 0.5792, 0.1752], ["N", 0.5249, 0.1228, 0.4192], ["O", 0.3529, 0.9239, 0.8771], ["Lu", 0.745, 0.402, 0.1433], ["Sr", 0.4198, 0.7836, 0.4515], ["O", 0.8832, 0.2528, 0.4512], ["O", 0.6764, 0.6628, 0.5726], ["O", 0.8455, 0.3067, 0.816], ["Sr", 0.9912, 0.0673, 0.1818], ["N", 0.8876, 0.4832, 0.6081], ["Sr", 0.3152, 0.432, 0.4342], ["O", 0.0711, 0.1029, 0.3731], ["Lu", 0.0641, 0.4562, 0.637], ["O", 0.9044, 0.754, 0.6957], ["Lu", 0.3594, 0.444, 0.0219], ["O", 0.3268, 0.4273, 0.2137], ["Sr", 0.8947, 0.4451, 0.3919], ["Lu", 0.8508, 0.6594, 0.5647], ["O", 0.8253, 0.6381, 0.9631], ["O", 0.456, 0.5764, 0.1063], ["Sr", 0.6293, 0.1066, 0.6538], ["O", 0.8539, 0.989, 0.3001], ["N", 0.0561, 0.2607, 0.6415], ["Sr", 0.0597, 0.2914, 0.8868], ["N", 0.1435, 0.739, 0.9315], ["Sr", 0.6154, 0.5708, 0.9628], ["Lu", 0.5713, 0.2268, 0.041], ["Sr", 0.4217, 0.2209, 0.2626], ["O", 0.91, 0.6487, 0.3865], ["O", 0.1682, 0.1197, 0.8409], ["Lu", 0.8645, 0.2867, 0.6398], ["O", 0.001, 0.9395, 0.8067], ["O", 0.6843, 0.3769, 0.9898], ["Sr", 0.5683, 0.7438, 0.1326], ["Lu", 0.0521, 0.0784, 0.6977], ["Lu", 0.3573, 0.7535, 0.9462], ["Sr", 0.3246, 0.9641, 0.1893], ["Lu", 0.1453, 0.9633, 0.4572], ["O", 0.3391, 0.5743, 0.8989], ["N", 0.5389, 0.7592, 0.922], ["Lu", 0.8695, 0.6188, 0.1256], ["O", 0.438, 0.7721, 0.6609], ["O", 0.322, 0.7782, 0.1215], ["O", 0.0339, 0.47, 0.8137], ["O", 0.7517, 0.0408, 0.5222], ["O", 0.7007, 0.8834, 0.7485], ["Sr", 0.6974, 0.669, 0.3713], ["Lu", 0.8998, 0.0819, 0.441], ["Sr", 0.6118, 0.3366, 0.8106], ["N", 0.1064, 0.4313, 0.4447], ["O", 0.1825, 0.589, 0.6915], ["O", 0.4349, 0.1101, 0.0931], ["O", 0.1959, 0.9475, 0.6317], ["O", 0.3248, 0.6331, 0.3741], ["Lu", 0.0882, 0.0053, 0.9409], ["Sr", 0.3873, 0.5669, 0.7001], ["Lu", 0.3813, 0.1009, 0.5018], ["Sr", 0.8592, 0.8121, 0.8847], ["O", 0.432, 0.0623, 0.6751], ["N", 0.6088, 0.3021, 0.2087], ["O", 0.0872, 0.8313, 0.369], ["Sr", 0.6725, 0.2619, 0.4134], ["N", 0.6078, 0.5438, 0.7606], ["O", 0.5587, 0.8029, 0.3177], ["O", 0.4461, 0.315, 0.9474], ["O", 0.3163, 0.9602, 0.41], ["O", 0.9905, 0.9843, 0.555], ["Lu", 0.1191, 0.7758, 0.1034], ["Lu", 0.6003, 0.7268, 0.7307], ["Lu", 0.9207, 0.8223, 0.3322], ["Sr", 0.6549, 0.9706, 0.3665], ["N", 0.6428, 0.1391, 0.898], ["O", 0.8144, 0.8242, 0.4777], ["O", 0.4686, 0.4749, 0.5439], ["O", 0.2824, 0.2312, 0.4425], ["N", 0.9637, 0.12, 0.9891], ["O", 0.1445, 0.6192, 0.1921], ["Lu", 0.6361, 0.483, 0.5846], ["Lu", 0.161, 0.5664, 0.8785], ["O", 0.6804, 0.3031, 0.6195], ["Lu", 0.3166, 0.6191, 0.2062], ["Sr", 0.1181, 0.6366, 0.3975], ["Sr", 0.5668, 0.9527, 0.8893], ["Sr", 0.843, 0.5047, 0.8187], ["Sr", 0.5375, 0.4811, 0.2757], ["Sr", 0.357, 0.1362, 0.8933], ["O", 0.1416, 0.9549, 0.1068], ["O", 0.6876, 0.4689, 0.412]]}, "structure_after_r2scan": {"lattice_angstrom": [[12.209, 0.25, -0.15], [0.25, 12.147, 0.174], [-0.15, 0.174, 11.905]], "sites_fractional": [["Lu", 0.8574, 0.9262, 0.6392], ["Lu", 0.3901, 0.891, 0.7357], ["Lu", 0.0984, 0.2571, 0.4743], ["Sr", 0.1308, 0.801, 0.7008], ["Sr", 0.1036, 0.4266, 0.1872], ["O", 0.8694, 0.1107, 0.714], ["O", 0.9302, 0.782, 0.1493], ["Lu", 0.8287, 0.1521, 0.8823], ["O", 0.1875, 0.4216, 0.0013], ["O", 0.8988, 0.4574, 0.1685], ["N", 0.6855, 0.5971, 0.1717], ["N", 0.5246, 0.1122, 0.4552], ["O", 0.2596, 0.8785, 0.8464], ["Lu", 0.7242, 0.4147, 0.1604], ["Sr", 0.4005, 0.8016, 0.446], ["O", 0.8855, 0.2564, 0.4521], ["O", 0.6877, 0.6653, 0.5659], ["O", 0.8356, 0.3115, 0.8213], ["Sr", 0.9905, 0.0606, 0.1662], ["N", 0.8774, 0.4846, 0.6076], ["Sr", 0.3098, 0.418, 0.4494], ["O", 0.0686, 0.1168, 0.3543], ["Lu", 0.0555, 0.4582, 0.6388], ["O", 0.9368, 0.7548, 0.6834], ["Lu", 0.3577, 0.4384, 0.0281], ["O", 0.3202, 0.423, 0.2269], ["Sr", 0.893, 0.4502, 0.3886], ["Lu", 0.8597, 0.6663, 0.5614], ["O", 0.7971, 0.654, 0.9533], ["O", 0.4414, 0.5761, 0.1065], ["Sr", 0.6301, 0.1009, 0.6572], ["O", 0.8508, 0.9954, 0.2935], ["N", 0.0504, 0.272, 0.65], ["Sr", 0.0708, 0.2877, 0.8911], ["N", 0.1177, 0.719, 0.9454], ["Sr", 0.5966, 0.5822, 0.9599], ["Lu", 0.5686, 0.2251, 0.0515], ["Sr", 0.4156, 0.1994, 0.2823], ["O", 0.9092, 0.654, 0.3836], ["O", 0.184, 0.1194, 0.8362], ["Lu", 0.8598, 0.2927, 0.6405], ["O", 0.0132, 0.9373, 0.7905], ["O", 0.6687, 0.3905, 0.001], ["Sr", 0.5328, 0.747, 0.1362], ["Lu", 0.0476, 0.0981, 0.7057], ["Lu", 0.326, 0.7417, 0.9495], ["Sr", 0.3237, 0.9624, 0.1716], ["Lu", 0.1565, 0.9739, 0.4355], ["O", 0.3355, 0.5699, 0.8938], ["N", 0.4917, 0.7983, 0.8929], ["Lu", 0.8491, 0.6274, 0.1197], ["O", 0.459, 0.7593, 0.6394], ["O", 0.3089, 0.7691, 0.1286], ["O", 0.0274, 0.47, 0.8167], ["O", 0.7662, 0.0516, 0.5248], ["O", 0.7219, 0.8792, 0.7448], ["Sr", 0.6929, 0.6737, 0.3645], ["Lu", 0.9064, 0.0863, 0.4327], ["Sr", 0.6146, 0.3379, 0.8161], ["N", 0.1018, 0.4311, 0.4439], ["O", 0.1804, 0.5888, 0.6805], ["O", 0.4337, 0.1129, 0.0967], ["O", 0.2692, 0.9188, 0.5831], ["O", 0.3225, 0.6311, 0.3859], ["Lu", 0.1144, 0.9884, 0.926], ["Sr", 0.3973, 0.5702, 0.6898], ["Lu", 0.3734, 0.082, 0.5259], ["Sr", 0.9208, 0.785, 0.8829], ["O", 0.4392, 0.053, 0.7057], ["N", 0.5936, 0.2997, 0.2213], ["O", 0.0869, 0.8397, 0.3593], ["Sr", 0.6702, 0.2534, 0.422], ["N", 0.609, 0.5486, 0.756], ["O", 0.5499, 0.8123, 0.316], ["O", 0.445, 0.3145, 0.9434], ["O", 0.3151, 0.9943, 0.3663], ["O", 0.0189, 0.0018, 0.5562], ["Lu", 0.1072, 0.7697, 0.1169], ["Lu", 0.6162, 0.7263, 0.7141], ["Lu", 0.9191, 0.8272, 0.3279], ["Sr", 0.6586, 0.9671, 0.3824], ["N", 0.6502, 0.1332, 0.9123], ["O", 0.8227, 0.8368, 0.479], ["O", 0.4814, 0.4718, 0.528], ["O", 0.2737, 0.2215, 0.4725], ["N", 0.9831, 0.1149, 0.9693], ["O", 0.1336, 0.6165, 0.2129], ["Lu", 0.6488, 0.4851, 0.5803], ["Lu", 0.1566, 0.5606, 0.8729], ["O", 0.6804, 0.306, 0.6224], ["Lu", 0.304, 0.6086, 0.2177], ["Sr", 0.1202, 0.6388, 0.4172], ["Sr", 0.6414, 0.9313, 0.9176], ["Sr", 0.8354, 0.5049, 0.8251], ["Sr", 0.5207, 0.4785, 0.2994], ["Sr", 0.3756, 0.1371, 0.8839], ["O", 0.1396, 0.9447, 0.1021], ["O", 0.6918, 0.4677, 0.4007]]}, "run_times": ["r²SCAN and HSE06 on the channel's crystal in our DFT code (8 atoms): 8 s on 16 vCPUs (Intel Xeon).", "melt, quench and vibrations of the glass with PET-MAD, 6 runs (98 atoms): 769 to 1,859 s each on 4 vCPUs (AMD EPYC, Intel Xeon).", "r²SCAN relaxation of the glass in our DFT code, 6 runs (98 atoms): 240 to 735 s each on 16 vCPUs (AMD EPYC).", "levels of the glass in our DFT code, once with HSE06 and twice with dielectric-dependent PBE0, 6 runs (98 atoms): 498 to 1,019 s each on 16 vCPUs (AMD EPYC, Intel Xeon).", "melt and quench of the insulator on the channel with PET-MAD, 10 runs (273 atoms): 699 to 1,386 s each on 16 vCPUs (AMD EPYC, Intel Xeon).", "r²SCAN relaxation of the stack in our DFT code, 10 runs (369 atoms): 348 to 1,067 s each on 16 vCPUs (AMD EPYC, Intel Xeon)."]}